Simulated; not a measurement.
{"formula": "SrZr3N4", "space_group": "P6_3/mmc", "property": "orbital make-up of the electronic states", "method": {"name": "r²SCAN, with Löwdin's projections of the states", "program": "our DFT code", "known_error": "In our tests on 61 crystals, our DFT code and VASP agreed within 0.05 eV on a centre and 1 point on a share nine times in ten, but another choice of orbitals often changes a share by 10 to 60% of itself, and typically moves a centre by 0.1 eV, or by 0.3 for an early metal's d and 0.7 for a metal's p."}, "notes": ["Our DFT code projects the states on free atoms' orbitals, made orthogonal by Löwdin's method, and our own script averages over energy, so counts and shares are approximate.", "A shell's centre is the mean energy of the middle 80% of its filled states, over all its element's atoms, and its marks are the means around their 10% and 90% points. Its count includes its share of the bonds, so a formally empty shell has one too.", "What a shell has below the lowest energy that is counted, as in the 2s bands of N, O and F, is left out, so its count can be short.", "Energies are from the Fermi level, and states are counted down to −12 eV. A shell may have gaps between its marks, so its centre is a mean and needn't be a level. Weight in a distant band can pull a mark far out, and the centre too.", "Densities of states are of both spins, and are converged to about 5%, except beside narrow peaks and in dips. Those at the Fermi level are averaged over about 0.1 eV, so beside a steep edge they take in its tail.", "The rest of the states lies in shells that aren't named, such as most elements' outer s, or in no orbital, as between the atoms. Most metals' empty p shells aren't projected on, so their neighbours' counts and shares take in part of that weight.", "The empty d shell of Sr is projected on for the shares, and not for the counts.", "The d shell of Sr is wide enough to take in part of the neighbours' states, so its weight at the Fermi level can be too high."], "values": {"filled_shells": {"Zr 4d": {"electrons_per_atom": 2.3, "centre_eV": -4.29, "lower_mark_eV": -6.3, "upper_mark_eV": -0.7}, "N 2p": {"electrons_per_atom": 4.3, "centre_eV": -4.44, "lower_mark_eV": -6.1, "upper_mark_eV": -3.0}}, "states_at_the_fermi_level_per_eV_per_atom": 0.21, "mean_states_per_eV_per_atom_in_ranges_from_the_fermi_level": {"−1.5 to 0 eV": 0.15, "−0.3 to 0 eV": 0.2, "0 to 0.3 eV": 0.29, "0 to 1.5 eV": 0.34}, "shares_at_the_fermi_level_percent": {"Zr 4d": 69, "N 2p": 17, "Sr 4d": 10, "the rest": 4}, "states_at_the_fermi_level_per_eV_per_atom_of_its_element": {"Sr 4d": 0.18, "Zr 4d": 0.39, "N 2p": 0.071}}, "structure": {"cell": {"a": 3.293, "c": 22.457}, "sites": [["Sr", "2c", "1/3", "2/3", 0.25], ["Zr", "2a", 0, 0, 0], ["Zr", "4f", "1/3", "2/3", 0.6184], ["N", "4e", 0, 0, 0.1702], ["N", "4f", "1/3", "2/3", 0.0589]], "relaxed_in": "r²SCAN", "starting_structure": "a calculated one from the Alexandria database"}, "ground_state": {"method": "r²SCAN", "program": "our DFT code", "energy_above_hull_meV_per_atom": 7, "magnetic_order": "none"}, "notes_on_the_results": {"notes": ["Within 1.5 eV of the Fermi level the density of states, per eV and atom and averaged over about 0.1 eV, is highest (0.44) at the upper end of that range. Within 1.5 eV of the Fermi level it is lowest (0.087) at the lower end of that range."]}, "run_times": {"this_property": ["Our DFT code, r²SCAN single point with density of states, 2 runs (16 atoms, 432 k-points, 1,587-point k-mesh for the density of states): 21 to 25 s each on 16 vCPUs (Intel Xeon).", "Of these, the runs added for the analysis of the shells (methods run: r²SCAN) used 5.6 vCPU-minutes.", "Of these, the runs added for the analysis of the Fermi level (methods run: r²SCAN) used 6.7 vCPU-minutes.", "A calculation may also rest on runs that weren't added for it."]}}